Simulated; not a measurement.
{"formula": "CsLu7Se11", "space_group": "Cmce", "property": "an insulator's band gap by Slater's half-occupation idea, a semilocal stand-in for GW", "method": {"name": "the DFT-1/2 method, starting from the crystal as relaxed in r²SCAN+rVV10", "program": "VASP 6.6.1; Quantum ESPRESSO 7.5 for the free atoms' tabulated potentials", "run_in": "PBEsol-1/2", "in_general": "Ferreira, Marques and Teles's method (2008) adds to PBEsol the change in an atom's potential on losing half an electron, cut off to give the widest gap. It is self-consistent, without spin–orbit coupling. Against Tran and Blaha's measured gaps (2017), ours average 0.3 eV too wide for 32 semiconductors (at worst 1.0), and too narrow for five wide-gap oxides (0.5), seven wide-gap halides (1.0), and copper(I) oxide and halides (0.9). Quantum ESPRESSO's atomic code gives that change in the potential, and VASP the levels. Our own scripts trim the change, add it to the PAW data, choose the shells and radii, and find the band edges.", "caveats": ["Its base functional and its rule for d shells were kept here partly because the alternatives overshot measured gaps further, and this crystal may have been among those compared."]}, "values": {"band_gap_in_PBEsol-1/2_in_eV": 2.74, "excess_of_the_least_direct_gap_over_the_band_gap_in_PBEsol-1/2_in_eV": 0.07}, "structure": {"cell": {"a": 15.807, "b": 13.809, "c": 19.452}, "sites": [["Cs", "8f", 0, 0.0863, 0.094], ["Lu", "8c", 0.25, 0.25, 0], ["Lu", "8d", 0.375, 0, 0], ["Lu", "8f", 0, 0.0945, 0.675], ["Lu", "16g", 0.1266, 0.1741, 0.3284], ["Lu", "16g", 0.2458, 0.0817, 0.8404], ["Se", "8e", 0.25, 0.2597, 0.25], ["Se", "8f", 0, 0.0763, 0.4111], ["Se", "8f", 0, 0.2382, 0.2463], ["Se", "16g", 0.1243, 0.1639, 0.582], ["Se", "16g", 0.1261, 0.1702, 0.9174], ["Se", "16g", 0.1286, 0.0012, 0.7469], ["Se", "16g", 0.2471, 0.0858, 0.4171]], "relaxed_in": "r²SCAN+rVV10", "starting_structure": "a measured one from the Crystallography Open Database"}, "notes_on_the_results": {"notes": ["Band gap in PBEsol-1/2, by VASP, on the structure that r²SCAN+rVV10 gave: 2.74 eV, indirect, from Γ to the zone-boundary point k = (1, 0, 0). The least direct gap is 2.81 eV, at the zone-boundary point k = (1, 0, 0). Here k is in the reciprocal axes of the conventional cell.", "In plain PBEsol, the valence top's projection on the atoms' orbitals is 88% Se p. Half an electron was taken from Se 4p.", "The radius was scanned on a coarser k-mesh, where plain PBEsol gives a gap of 1.31 eV. With Se 4p's potential cut off at 1.66, 1.94 and 2.27 Å, the gap is 2.56, 2.74 and 2.54 eV, so 1.94 Å was taken.", "With the correction, the projection is 87% Se p at the valence top, and 80% Lu d at the conduction bottom.", "Band gap in r²SCAN+rVV10 itself, by our DFT code in the ground state: 1.77 eV, indirect, from Γ to the zone-boundary point k = (1, 0, 0)."]}, "run_times": {"this_calculation": ["VASP, PBEsol-1/2 ground state and band-edge search, with the coarser runs that choose the correction (76 atoms, 8 k-points): 2.2 h on 60 vCPUs (Intel Xeon)."]}}